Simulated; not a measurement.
{"formula": "Y3RhPd2", "space_group": "P4/mmm", "property": "Bader charges", "method": {"name": "r²SCAN, with Bader's analysis of the density", "program": "our DFT code", "known_error": "In our tests on over 100 crystals, our DFT code's and VASP's mean charges of an element differed by 0.01 e in the median, and by about 0.3 e at most, in perchlorates, where our DFT code's match a calculation with all the electrons."}, "notes": ["A Bader charge is not an oxidation state: in a salt it's usually smaller, and in an alloy it also counts how the atoms share the space.", "Our own script averages the atoms' charges, and gives any maximum of the density on a bond between two like atoms of a non-metal or metalloid to those atoms.", "Electrons between the atoms, as in an electride, count as an atom's unless the density has a maximum there."], "structure": {"cell": {"a": 3.46, "c": 10.482}, "sites": [["Y", "1a", 0, 0, 0], ["Y", "2g", 0, 0, 0.3391], ["Rh", "1d", 0.5, 0.5, 0.5], ["Pd", "2h", 0.5, 0.5, 0.1678]], "relaxed_in": "r²SCAN", "starting_structure": "a calculated one from the Alexandria database"}, "values": {"mean_charges_e": {"Y": 1.64, "Rh": -1.75, "Pd": -1.58}, "mean_basin_volumes_Å3": {"Y": 15.2, "Rh": 26.5, "Pd": 26.7}}, "ground_state": {"method": "r²SCAN", "program": "our DFT code", "energy_above_hull_meV_per_atom": 20, "magnetic_order": "none"}, "run_times": {"this_property": ["Our DFT code, r²SCAN single point with Bader charges (6 atoms, 726 k-points): 12 s on 4 vCPUs (AMD EPYC)."]}}